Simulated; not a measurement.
{"formula": "HfRh4Al3", "space_group": "R-3m", "property": "surface energy and work function", "of": {"face": "(0 0 0 1)", "termination": "half a plane of Hf, with Rh at 0.99 Å beneath it as cut"}, "method": {"name": "r²SCAN on a slab", "program": "dft", "known_error": "In our r²SCAN tests, work functions were 0.2 eV too low on average and up to 0.7 (37 faces of 16 crystals), and five elements' mean surface energies within 21% of measurement; compounds' are untested."}, "notes": ["The surface stress is rough: in our test on one face of a metal, it went from 0.8 to 1.9 N/m with the mesh and the thickness.", "The cut leaves half of one plane on each side, and a face that ends in a whole plane can have very different values.", "The cut breaks 24.8 Hf–Rh (2.68 to 2.70 Å), 18.6 Hf–Al (3.09 Å) and 12.4 Rh–Al (2.81 Å) bonds per nm², for the two new faces together.", "The slab is bare and stoichiometric. A learned potential (PET-OMat) chose its cut and starting positions, from which r²SCAN relaxed it. A reconstruction may have been missed, and no other thickness was tried.", "The values leave out spin–orbit coupling."], "structure": {"cell": {"a": 4.319, "c": 21.245}, "sites": [["Hf", "3a", 0, 0, 0], ["Rh", "6c", 0, 0, 0.1271], ["Rh", "6c", 0, 0, 0.3798], ["Al", "3b", 0, 0, 0.5], ["Al", "6c", 0, 0, 0.2475]], "relaxed_in": "r²SCAN", "starting_structure": "a calculated one from the Alexandria database", "slab": {"atoms": 32, "thickness_A": 14.2, "surface_cell": {"a": 4.32, "b": 7.48, "gamma": 90.0}}}, "values": {"surface_energy_J_per_m2": 2.27, "work_function_eV": 3.06, "tensile_surface_stress_averaged_over_directions_N_per_m": 3.0, "outer_atoms_move_out_from_slab_middle_A": {"Hf": -0.2}}, "ground_state": {"method": "r²SCAN", "program": "dft", "energy_above_hull_meV_per_atom": 35, "magnetic_order": "none"}, "notes_on_the_results": {"notes": ["Another cut of this face gives 2.1 J/m², as the mean of its two sides.", "Another cut of this face gives 2.05 J/m², as the mean of its two sides."]}, "run_times": {"this_property": ["The learned potential PET-OMat, first guess at the structure, which DFT may not use (8 atoms): 10 s on 4 vCPUs (AMD EPYC).", "The learned potential PET-OMat, screening and relaxations of candidate slabs, 3 runs (at most 112 atoms): from 28 s (1 face) to 3.2 min (15 faces) on 16 vCPUs (AMD EPYC), summing to 4.5 min.", "r²SCAN relaxation in a fixed cell, 6 runs (cell with vacuum, 5 steps): from 9 s (16 atoms, 81 k-points) to 3.5 min (48 atoms, 25 k-points) on 16 vCPUs, summing to 6.8 min.", "r²SCAN single point, 9 runs: from 24 s (8 atoms, 1,984 k-points) to 1.9 min (16 atoms, 1,040 k-points) on 16 vCPUs, summing to 10 min.", "r²SCAN single point, 2 runs: 76 s (16 atoms, 169 k-points, cell with vacuum) and 93 s (8 atoms, 1,690 k-points) on 4 vCPUs (Intel Xeon).", "Together these used 5.9 vCPU-hours.", "These runs were for 6 cuts of its faces together."]}}